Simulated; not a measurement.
{"formula": "AlAs0.923N0.077", "space_group": "F-43m", "property": "random alloy", "of": {"alloy": "AlAs1-xNx", "x": 0.077}, "method": {"name": "r²SCAN on a special quasirandom cell of 130 atoms, at 0 K and without the entropy of mixing; the gap is HSE06's without spin–orbit coupling, self-consistent on one k-point, plus what a dense mesh adds in the end members, and with degenerate band edges averaged", "program": "The DFT code, and icet 4.0 for the arrangement", "known_error": "In our tests on 14 alloys of tetrahedral semiconductors, the gap (with spin–orbit coupling, where that was calculated) was on average 0.2 eV narrower than the measured one (mostly at low temperature); and two nitrides' bowing was on average 0.4 eV too small."}, "notes": ["In our tests two codes' mixing energies differed by up to 1.3 meV per atom, which here would be 0.04 eV in the interaction parameter.", "The distances are means over each shared site's 4 nearest atoms.", "The formation energy is relative to fcc Al, black As (not its usual form) and N₂ molecules.", "Our list of phases has no other structure of this formula, so none was compared."], "structure": {"cell": {"a": 5.568}, "sites": [["Al", "4a", 0, 0, 0], [{"As": 0.923, "N": 0.077}, "4c", 0.25, 0.25, 0.25]], "relaxed_in": "r²SCAN", "starting_structure": "one between the relaxed AlAs and AlN, both begun in the structure of AlAs, which is a measured one from the Crystallography Open Database"}, "values": {"band_gap_eV": 1.89, "band_gap_with_spin_orbit_eV": 1.81, "gap_type": "indirect", "valence_top_at": "Γ", "conduction_bottom_at": "X", "bowing_at_this_x_eV": 5.51, "bowing_with_spin_orbit_eV": 5.45, "end_members_gaps_in_this_structure_eV": {"AlAs": 2.09, "AlN": 4.55}, "mixing_energy_meV_per_atom": 74.2, "interaction_parameter_eV_per_shared_site": 2.09, "formation_energy_eV_per_atom": -0.627, "density_g_per_cm3": 3.74, "volume_Å3_per_atom": 21.58, "volume_above_vegards_law_percent": -0.5, "mean_nearest_neighbour_distances_Å": {"Al–As": 2.45, "Al–N": 2.02}}, "ground_state": {"method": "r²SCAN", "program": "dft", "energy_above_hull_meV_per_atom": 76}, "notes_on_the_results": {"notes": ["The gap with spin–orbit coupling is HSE06's, less the 0.08 eV that the coupling takes from r²SCAN's gap in this cell.", "The structure is the supercell's average, in AlAs's symmetry, and the atoms lie up to 0.52 Å from its sites. A learned potential took the relaxation's first steps, and DFT finished it."]}, "run_times": {"this_property": ["r²SCAN single point, 6 runs (2 atoms): from 3 s (12×12×12 k-mesh) to 9 s (520 k-points) on 4 vCPUs, summing to 33 s.", "r²SCAN relaxation, 2 runs (2 atoms, 4 steps): 3 s (6×6×6 k-mesh) and 5 s (432 k-points) on 4 vCPUs.", "r²SCAN relaxation (130 atoms, 2×2×2 k-mesh, 4 steps): 2.6 min on 16 vCPUs (AMD EPYC).", "r²SCAN single point with band energies, 9 runs (2 atoms): from 3 s (6×6×6 k-mesh, bands at 12 k-points) to 5 s (65 k-points, bands at 2 k-points) on 4 vCPUs, summing to 34 s.", "r²SCAN single point with band energies (130 atoms, 1 k-point, bands at 4 k-points): 52 s on 16 vCPUs (AMD EPYC).", "The learned potential PET-MAD, first guess at the structure, which DFT may not use (2 atoms): 10 s on 4 vCPUs (Intel Xeon).", "The learned potential PET-MAD, relaxations of the shaken end members, with the choice of their supercell (130 atoms): 46 s on 4 vCPUs (Intel Xeon).", "HSE06 single point with band energies, 4 runs (2 atoms, bands at 2 k-points): from 5 s to 10 s (both of those: 65 k-points) on 16 vCPUs (AMD EPYC), summing to 30 s.", "icet and the learned potential PET-MAD, search for a special quasirandom structure, and its relaxation to start DFT from (130 atoms): 38 s on 4 vCPUs (Intel Xeon).", "r²SCAN+SOC single point with band energies, 2 runs (2 atoms, 65 k-points, bands at 2 k-points): 4 to 7 s each on 4 vCPUs (AMD EPYC).", "r²SCAN+SOC single point with band energies (130 atoms, 1 k-point, bands at 2 k-points): 2.8 min on 16 vCPUs (AMD EPYC).", "HSE06 single point with unfolded bands (130 atoms, 1 k-point, bands at 2 k-points): 49 min on 32 vCPUs (AMD EPYC).", "Together these used 28 vCPU-hours.", "Its runs, timed or not, include those on its pure end members."]}}